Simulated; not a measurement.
{"formula": "Rb2ThCl8", "space_group": "C2/m", "property": "spin–orbit splittings at the band edges", "method": {"name": "r²SCAN with spin–orbit coupling", "program": "dft", "known_error": "In our tests on 11 semiconductors with no atom heavier than tellurium, r²SCAN's split-off energies were typically 5% under the measured ones (in Carrier and Wei, arXiv:cond-mat/0403409), while its gaps are usually too narrow, and its spin splittings have had only one test against measurement (Sakano et al., arXiv:1205.3005)."}, "notes": ["The bands, and so the gap, were made self-consistent with spin–orbit coupling, with no atom moved.", "The crystal has an inversion, which with time reversal keeps every level twofold, so no band's spins are split.", "Coordinates of k are in the reciprocal axes of the conventional cell.", "The remaining notes are on the crystal's structure and ground state.", "The gap of a halide in r²SCAN+rVV10 is typically 25 to 35% too narrow, by our tests."], "caution": "The crystal's structure or ground state is in some doubt; see the notes after the results.", "values": {"r²SCAN_gap_without_the_coupling_eV": 3.2, "r²SCAN_gap_with_the_coupling_eV": 3.2, "valence_top_at": "zone-boundary point k = (0, 0, 0.5)", "conduction_bottom_at": "zone-boundary point k = (0, 0, 0.5)", "valence_spin_splitting_meV": 0, "valence_spin_splitting_coefficient_α_eV_Å": 0, "conduction_spin_splitting_meV": 0, "conduction_spin_splitting_coefficient_α_eV_Å": 0}, "structure": {"cell": {"a": 10.344, "b": 9.219, "c": 8.367, "beta": 112.86}, "sites": [["Rb", "4i", 0.2398, 0, 0.6218], ["Th", "2a", 0, 0, 0], ["Cl", "4i", 0.2634, 0, 1.0122], ["Cl", "4i", 0.4291, 0, 0.3733], ["Cl", "8j", 0.0706, 0.1938, 0.2618]], "relaxed_in": "r²SCAN+rVV10", "starting_structure": "a calculated one from the Alexandria database"}, "ground_state": {"method": "r²SCAN+rVV10", "program": "dft", "energy_above_hull_meV_per_atom": 73, "magnetic_order": "none"}, "notes_on_the_results": {"notes": ["Without the coupling, neither edge is a threefold level that lies clear of the other bands, so no split-off energy is given.", "The remaining notes are on the crystal's structure and ground state.", "The crystal's relaxation moved far from the starting structure."]}, "run_times": {"this_property": ["r²SCAN single point, 2 runs (11 atoms): 9 s (32 k-points) and 21 s (96 k-points) on 4 vCPUs (Intel Xeon).", "r²SCAN single point with band energies (11 atoms, 32 k-points, bands at 49 k-points): 5 s on 16 vCPUs (AMD EPYC).", "r²SCAN single point with band energies (11 atoms, 32 k-points, bands at 5 k-points): 12 s on 4 vCPUs (Intel Xeon).", "r²SCAN+SOC single point with band energies (11 atoms, 32 k-points, with a search for the band edges over many further k-points): 7 s on 16 vCPUs (AMD EPYC).", "Together these used 6.0 vCPU-minutes."]}}